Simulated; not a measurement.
{"material": "amorphous SiO₂/largely crystalline HfO₂ with an oxide layer of 50% P and 50% Zr", "family": "dipole layers between amorphous silica and largely crystalline hafnia", "design": {"dopant": "Zr", "codopant": "P", "share": 50}, "added_cations_1e14_per_cm2": {"P": 3.63, "Zr": 3.63}, "method": "Learned potentials made this structure. NEP89 quenched the two films, and PET-MAD relaxed them, and then, with every mass set to 25 u, melted the middle of the stack at 5000 K, held it at 3200 K for 4.5 ps, cooled it to 1400 K in 9 ps and then to 100 K, and relaxed it. r²SCAN at 500 eV (PAW, Γ point, dipole correction) then relaxed it for up to 12 steps, towards 0.12 eV/Å. Atoms tagged 0 stayed where the potentials put them, and those tagged 2 moved as one body. The undoped stacks' and crystalline oxides' values were calculated beforehand in the DFT code, with the same PAW files. A threshold shift is the vacuum step of a blank, which is the same stack with a layer of HfO₂, less this stack's. In trials with P alone, no chain of bonds joined the silica to the hafnia in 3 of 16 cells. The shift of such a cell is that of two separate faces with the oxide between them, and not of a bonded gate stack.", "check_against_measurements": "This method missed its check: for six elements, differences between mean shifts were 0.32 V off, where 0.25 was allowed and predicting no change gives 0.44. That supports a large change's direction, and not its size. The other quantities are unchecked. No measured shift was compared for P. No measured shift was compared for Zr.", "limits": "There is no silicon channel, gate metal or fixed charge, and the layer was put at the interface by hand. The potentials have no explicit long-range electrostatics. PET-MAD's energies favour large dipoles more than r²SCAN's do, so it probably exaggerates differences between layers. The slab's free faces can set its gap. The melt's height is fixed by an assumed volume for each oxide, which the added thickness mostly repeats.", "note": "This is one small glass. Its step scatters from glass to glass by 0.6 to 1.2 V, depending on the layer, so only the mean of many is a prediction. A state's shares are as the DFT code divides it among the atoms, and another division would give other shares.", "zero_of_the_shifts": "The blank only adds HfO₂ to HfO₂, which should shift nothing, yet its vacuum step lies 0.26 ± 0.05 V from that of the stack with no layer, for an unknown cause. So the zero of these shifts is unsure by about that much, and those from the blank were mostly more negative than the measured ones.", "threshold_shift_of_all_cells_V": {"mean": -0.347, "standard_error": 0.082, "cells": 127, "mean_from_the_stack_with_no_layer": -0.082}, "r2SCAN": {"vacuum_step_hafnia_less_silica_eV": -0.677, "slab_gap_eV": 4.065, "highest_filled_state_shares": {"O": 0.95, "Si": 0.0, "Hf": 0.05, "Zr": 0.0, "P": 0.0}, "lowest_empty_state_shares": {"O": 0.36, "Si": 0.02, "Hf": 0.03, "Zr": 0.57, "P": 0.01}, "threshold_shift_V": -0.95, "largest_force_left_eV_per_angstrom": 0.437, "dopants": {"P": {"effective_coordination_number": 3.94, "oxygen_bond_angstrom": 1.533, "share_of_its_oxygens_on_Si": 0.2, "share_of_its_oxygens_on_Hf": 0.47}, "Zr": {"effective_coordination_number": 4.93, "oxygen_bond_angstrom": 2.052, "share_of_its_oxygens_on_Si": 0.44, "share_of_its_oxygens_on_Hf": 0.33}}, "Si_O_Si_bridges": 41, "oxygens_on_one_Si": 14, "O_O_bonds": 0}, "structure_from_the_learned_potentials": {"cell_angstrom": [10.5, 10.5, 30.0], "elements": "O O O Si O Si Si Si O O O O O O Si O Si Si O O O O O O Si O Si O O Si Si Si O Si O O O Si Si O O O O O O O O Si O O O Si O Si O O O O O O Si O Si O Si O Si O Si O Si O O O O O O O Hf O O O O O O Hf Hf Hf O Hf O Hf O O Hf O O O O O O O O O O Hf O O Hf O O O O Hf O Hf Hf O O O O Hf O Hf O O Hf O O O Hf Hf O O Hf Hf Hf Hf O Hf Hf O O Hf O O O Zr P O Zr P Zr O O O O O Zr O O P O O O O P O O O", "tags": "10100011111111100111100011000101010111110011101110101110000000100111000011211211212212221111122212121121122211221111222221211221111121222221222111111111111111111111111111", "positions_angstrom": [[2.89, 7.385, 9.028], [4.009, 0.845, 5.808], [6.384, 1.631, 15.727], [4.506, 9.771, 5.923], [3.148, 3.468, 6.276], [2.521, 4.906, 6.872], [2.733, 5.833, 9.541], [9.076, 2.97, 9.304], [6.19, 2.116, 12.268], [10.35, 3.404, 14.678], [0.826, 4.014, 12.293], [9.883, 7.941, 12.391], [1.37, 5.207, 10.09], [7.916, 6.692, 11.263], [6.498, 3.267, 11.206], [4.399, 2.02, 8.168], [7.486, 9.611, 6.115], [4.044, 2.341, 9.744], [4.262, 3.354, 14.235], [4.089, 0.965, 10.662], [7.562, 9.063, 12.418], [7.993, 0.663, 5.973], [10.472, 0.589, 6.358], [8.596, 8.468, 5.7], [4.928, 10.091, 10.924], [4.146, 8.672, 10.814], [9.773, 7.464, 6.256], [3.448, 8.718, 5.212], [9.188, 4.302, 8.386], [5.494, 0.289, 15.906], [3.411, 1.947, 6.871], [7.538, 5.754, 12.545], [0.634, 7.739, 5.367], [1.506, 0.23, 13.391], [2.069, 1.305, 7.529], [0.991, 9.978, 12.051], [7.088, 6.864, 16.753], [8.52, 8.17, 11.499], [1.206, 3.702, 10.729], [7.872, 3.042, 10.364], [2.666, 6.396, 6.164], [0.243, 10.16, 8.754], [8.878, 8.794, 10.039], [2.616, 2.985, 10.272], [10.49, 2.852, 10.107], [9.349, 5.873, 6.183], [6.029, 9.962, 9.764], [0.795, 8.4, 11.799], [0.806, 8.062, 10.238], [8.902, 1.745, 8.252], [5.238, 3.314, 10.182], [9.834, 4.478, 6.897], [4.003, 5.981, 10.606], [10.337, 4.487, 13.514], [0.425, 5.875, 14.254], [1.863, 9.152, 7.052], [10.144, 7.732, 7.833], [6.03, 9.548, 5.342], [9.42, 3.087, 6.092], [0.948, 4.583, 7.046], [9.185, 1.55, 6.651], [3.348, 5.159, 8.229], [4.313, 7.4, 9.846], [7.209, 9.273, 7.678], [2.166, 7.961, 5.938], [2.494, 1.394, 12.98], [10.243, 8.674, 9.156], [8.871, 4.944, 13.037], [1.078, 0.036, 7.414], [4.611, 9.432, 7.521], [5.838, 8.989, 8.476], [5.655, 7.423, 8.864], [10.299, 9.489, 19.667], [3.207, 10.229, 19.53], [1.818, 4.292, 24.736], [9.271, 2.042, 17.035], [5.746, 8.828, 18.802], [4.257, 0.783, 24.785], [9.568, 0.441, 18.506], [7.277, 4.344, 16.807], [1.853, 2.545, 22.779], [4.61, 0.278, 17.232], [1.817, 0.792, 24.732], [7.07, 7.786, 24.736], [1.001, 0.842, 21.11], [5.695, 4.286, 23.262], [0.446, 4.288, 23.26], [8.363, 6.035, 24.36], [2.98, 4.343, 20.969], [7.303, 2.328, 17.291], [6.844, 6.756, 13.627], [2.341, 6.406, 20.529], [5.068, 5.459, 16.376], [4.26, 4.285, 24.786], [5.694, 0.784, 23.263], [9.507, 0.788, 24.788], [5.788, 0.718, 21.067], [1.855, 9.536, 22.778], [4.511, 0.282, 14.66], [9.51, 4.287, 24.786], [5.925, 7.647, 21.126], [0.674, 7.613, 21.201], [9.826, 2.54, 22.97], [3.347, 8.067, 20.998], [0.203, 3.124, 19.226], [8.361, 9.535, 24.361], [9.831, 9.54, 22.972], [4.578, 2.535, 22.972], [10.252, 7.675, 18.632], [5.933, 4.313, 21.035], [7.105, 6.037, 22.777], [9.829, 6.037, 22.967], [1.683, 7.814, 18.999], [7.083, 2.255, 20.679], [8.236, 7.324, 19.317], [4.424, 4.101, 19.488], [8.36, 2.537, 24.363], [4.579, 9.534, 22.97], [7.106, 9.531, 22.779], [7.069, 4.289, 24.733], [1.819, 7.786, 24.73], [3.048, 1.259, 17.901], [1.856, 6.034, 22.774], [1.619, 9.381, 20.576], [1.006, 0.81, 17.705], [4.58, 6.034, 22.97], [0.444, 0.79, 23.263], [8.683, 1.439, 20.015], [6.267, 2.736, 18.961], [3.481, 5.722, 19.002], [4.864, 9.38, 20.413], [1.692, 2.699, 20.737], [9.511, 7.785, 24.782], [0.366, 0.602, 14.452], [0.446, 7.786, 23.258], [5.698, 7.784, 23.263], [3.11, 6.034, 24.358], [3.109, 2.536, 24.361], [4.259, 7.784, 24.786], [7.056, 6.167, 20.494], [3.111, 9.533, 24.36], [7.103, 2.535, 22.78], [7.066, 0.785, 24.733], [0.428, 1.938, 15.878], [4.194, 7.809, 13.832], [3.232, 2.295, 19.602], [6.41, 9.398, 15.684], [7.288, 8.739, 17.642], [6.397, 5.561, 17.125], [5.266, 10.122, 12.479], [4.485, 1.659, 13.237], [10.058, 4.383, 19.847], [3.623, 4.024, 15.931], [1.99, 7.584, 12.627], [1.842, 5.06, 16.154], [6.505, 4.672, 11.993], [8.559, 4.373, 20.164], [0.395, 4.384, 21.177], [6.136, 8.626, 13.724], [4.198, 3.139, 17.578], [9.3, 9.077, 17.457], [1.062, 6.237, 15.616], [7.529, 0.326, 17.901], [2.315, 9.488, 14.194], [6.129, 5.534, 18.685], [2.216, 7.262, 15.16], [2.724, 8.051, 13.915], [0.154, 6.902, 16.586], [0.009, 5.623, 19.102], [2.366, 2.289, 16.132]]}, "structure_after_r2SCAN": {"cell_angstrom": [10.5, 10.5, 30.0], "elements": "O O O Si O Si Si Si O O O O O O Si O Si Si O O O O O O Si O Si O O Si Si Si O Si O O O Si Si O O O O O O O O Si O O O Si O Si O O O O O O Si O Si O Si O Si O Si O Si O O O O O O O Hf O O O O O O Hf Hf Hf O Hf O Hf O O Hf O O O O O O O O O O Hf O O Hf O O O O Hf O Hf Hf O O O O Hf O Hf O O Hf O O O Hf Hf O O Hf Hf Hf Hf O Hf Hf O O Hf O O O Zr P O Zr P Zr O O O O O Zr O O P O O O O P O O O", "tags": "10100011111111100111100011000101010111110011101110101110000000100111000011211211212212221111122212121121122211221111222221211221111121222221222111111111111111111111111111", "positions_angstrom": [[2.909, 7.353, 9.102], [4.009, 0.845, 5.808], [6.821, 1.099, 15.691], [4.506, 9.771, 5.923], [3.148, 3.468, 6.276], [2.521, 4.906, 6.872], [2.784, 5.787, 9.586], [9.122, 2.962, 9.3], [6.453, 2.066, 12.389], [10.74, 3.118, 14.802], [0.972, 3.803, 12.34], [10.113, 8.328, 12.478], [1.427, 5.172, 10.17], [8.518, 6.468, 11.521], [6.608, 3.207, 11.263], [4.399, 2.02, 8.168], [7.486, 9.611, 6.115], [4.087, 2.247, 9.778], [4.914, 3.126, 14.691], [4.038, 0.819, 10.548], [7.596, 8.816, 12.36], [7.993, 0.663, 5.973], [10.472, 0.589, 6.358], [8.596, 8.468, 5.7], [4.965, 10.061, 10.955], [4.225, 8.601, 10.899], [9.773, 7.464, 6.256], [3.448, 8.718, 5.212], [9.188, 4.302, 8.386], [6.127, -0.346, 16.076], [3.411, 1.947, 6.871], [7.853, 5.545, 12.702], [0.634, 7.739, 5.367], [2.168, 0.111, 13.564], [2.069, 1.305, 7.529], [1.595, 10.052, 12.143], [7.943, 6.328, 16.927], [8.77, 8.063, 11.578], [1.28, 3.634, 10.745], [7.94, 2.985, 10.369], [2.666, 6.396, 6.164], [0.243, 10.16, 8.754], [8.943, 8.627, 10.064], [2.672, 2.943, 10.256], [10.547, 2.85, 10.073], [9.349, 5.873, 6.183], [6.055, 9.927, 9.774], [1.055, 8.562, 11.82], [0.92, 8.19, 10.27], [8.902, 1.745, 8.252], [5.304, 3.16, 10.306], [9.834, 4.478, 6.897], [4.087, 5.912, 10.604], [10.572, 4.203, 13.647], [0.666, 5.613, 14.341], [1.863, 9.152, 7.052], [10.144, 7.732, 7.833], [6.03, 9.548, 5.342], [9.42, 3.087, 6.092], [0.948, 4.583, 7.046], [9.185, 1.55, 6.651], [3.348, 5.159, 8.229], [4.355, 7.365, 9.889], [7.209, 9.273, 7.678], [2.166, 7.961, 5.938], [3.293, 1.221, 13.42], [10.295, 8.659, 9.169], [9.047, 4.576, 13.274], [1.078, 0.036, 7.414], [4.611, 9.432, 7.521], [5.838, 8.989, 8.476], [5.655, 7.423, 8.864], [11.094, 9.061, 19.735], [3.943, 9.751, 19.687], [2.614, 3.803, 24.866], [9.823, 1.667, 17.182], [6.496, 8.39, 18.937], [5.052, 0.294, 24.916], [10.235, -0.024, 18.563], [7.842, 3.834, 16.889], [2.649, 2.056, 22.91], [5.176, -0.226, 17.332], [2.612, 0.303, 24.863], [7.865, 7.298, 24.867], [1.79, 0.368, 21.248], [6.49, 3.797, 23.393], [1.242, 3.8, 23.391], [9.158, 5.546, 24.491], [3.798, 3.853, 21.124], [7.807, 1.825, 17.32], [7.15, 6.546, 13.764], [3.069, 5.891, 20.612], [5.749, 5.207, 16.595], [5.055, 3.796, 24.917], [6.49, 0.295, 23.394], [10.303, 0.299, 24.919], [6.545, 0.235, 21.203], [2.651, 9.048, 22.909], [5.205, -0.522, 14.769], [10.306, 3.798, 24.916], [6.69, 7.166, 21.256], [1.422, 7.108, 21.305], [10.622, 2.051, 23.101], [4.108, 7.525, 21.073], [0.93, 2.613, 19.382], [9.156, 9.046, 24.492], [10.626, 9.051, 23.103], [5.373, 2.046, 23.103], [10.96, 7.206, 18.796], [6.705, 3.816, 21.173], [7.9, 5.548, 22.907], [10.624, 5.548, 23.097], [2.413, 7.281, 19.111], [7.854, 1.758, 20.816], [9.002, 6.816, 19.514], [5.186, 3.568, 19.62], [9.155, 2.048, 24.494], [5.375, 9.045, 23.101], [7.901, 9.042, 22.91], [7.865, 3.8, 24.863], [2.614, 7.297, 24.86], [3.666, 0.826, 17.998], [2.651, 5.545, 22.904], [2.371, 8.897, 20.694], [1.631, 0.383, 17.769], [5.375, 5.546, 23.1], [1.239, 0.302, 23.393], [9.391, 0.852, 20.146], [7.028, 2.231, 19.102], [4.065, 5.031, 18.96], [5.609, 8.895, 20.562], [2.455, 2.223, 20.884], [10.306, 7.296, 24.913], [1.019, 0.442, 14.632], [1.242, 7.297, 23.388], [6.493, 7.295, 23.394], [3.906, 5.545, 24.489], [3.905, 2.047, 24.492], [5.055, 7.295, 24.917], [7.825, 5.673, 20.669], [3.906, 9.044, 24.491], [7.898, 2.046, 22.91], [7.862, 0.297, 24.863], [0.996, 1.77, 16.06], [4.448, 7.427, 13.545], [3.94, 1.825, 19.685], [7.049, 8.808, 15.856], [7.987, 8.222, 17.724], [7.104, 5.116, 17.287], [5.448, 10.105, 12.469], [5.28, 1.383, 13.794], [10.81, 3.893, 19.98], [4.223, 3.828, 16.323], [2.104, 7.494, 12.589], [2.345, 4.728, 16.014], [6.719, 4.642, 11.998], [9.326, 3.857, 20.362], [1.201, 3.953, 21.281], [6.311, 8.376, 13.752], [5.053, 2.626, 17.667], [9.96, 8.62, 17.622], [1.502, 5.907, 15.615], [8.143, -0.134, 17.861], [2.833, 9.225, 14.232], [6.86, 5.059, 18.852], [2.559, 6.984, 15.065], [3.016, 7.777, 13.806], [0.723, 6.521, 16.72], [0.71, 5.11, 19.179], [2.91, 2.12, 16.482]]}, "run_times": ["melt and quench of 2 cells with the learned potential PET-MAD, 64 runs (170 atoms): 2,089 to 5,265 s each on 4 vCPUs (AMD EPYC, Intel Xeon).", "r²SCAN relaxation, 128 runs (170 atoms): 126 to 1,198 s each on 16 vCPUs (AMD EPYC, Intel Xeon).", "HSE06 single point, 4 runs (170 atoms): 763 to 935 s each on 16 vCPUs (Intel Xeon)."]}